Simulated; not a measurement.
{"formula": "Y3MgIn", "space_group": "Cmcm", "property": "electric field gradients and quadrupole couplings", "method": {"name": "r²SCAN", "program": "dft", "known_error": "In our tests on 74 crystals, none a known magnet or with a U, 83 quadrupole couplings lay typically 10% from the measured ones, but small ones can be far off, and in four salts with nearly degenerate d orbitals Fe's Mössbauer splittings were mostly 1.6 to 3 times too large."}, "notes": ["The gradients are for atoms at rest. Vzz is the tensor's principal value of largest size. A coupling is the size of eQVzz/h, for the isotope's tabulated quadrupole moment Q (Stone, IAEA, INDC(NDS)-0833, 2021). A site's number counts its element's sites in the structure's order.", "Spin–orbit coupling is left out, which can move the gradients at and beside In. In our tests it moved some heavy elements' by next to nothing, and Bi's in Bi₂Se₃ by over half.", "The gradients are those of the magnetic state, whose order, uneven filling of the orbitals or slight distortion can give a site a gradient or an asymmetry that the structure's symmetry forbids. Where it makes a site's atoms differ, the largest is given. An NQR line leaves out the hyperfine field of that order, which would split it.", "The remaining notes are on the crystal's structure and ground state.", "r²SCAN can give a metal moments that are too large, or that the real one lacks, and can choose the wrong order."], "caution": "Some of these results are doubtful; see the notes after them.", "values": {"sites": {"Y1": {"Vzz_1e21_V_per_m2": 0.72, "asymmetry": 0.91}, "Y2": {"Vzz_1e21_V_per_m2": 0.48, "asymmetry": 0.32}, "Y3": {"Vzz_1e21_V_per_m2": -1.5, "asymmetry": 0.84}, "Mg": {"Vzz_1e21_V_per_m2": -0.42, "asymmetry": 0.06, "isotope": "25Mg", "quadrupole_coupling_size_MHz": 2.0, "highest_NQR_line_MHz": 0.599}, "In": {"Vzz_1e21_V_per_m2": -0.18, "asymmetry": 0.79, "Vzz_axis": "along b", "isotope": "115In", "quadrupole_coupling_size_MHz": 3.42, "highest_NQR_line_MHz": 0.54}}}, "structure": {"cell": {"a": 5.299, "b": 20.106, "c": 5.3}, "sites": [["Y", "4c", 0, 0.0592, 0.25], ["Y", "4c", 0, 0.2503, 0.25], ["Y", "4c", 0, 0.4409, 0.25], ["Mg", "4c", 0, 0.8463, 0.25], ["In", "4c", 0, 0.6556, 0.25]], "relaxed_in": "r²SCAN", "starting_structure": "a calculated one from the Alexandria database"}, "ground_state": {"method": "r²SCAN", "program": "dft", "energy_above_hull_meV_per_atom": 10, "magnetic_order": "ferromagnetic", "kind_of_order_is_decided_in_this_method": false}, "notes_on_the_results": {"notes": ["By Löwdin's projections, In's p orbital along the axis of Vzz holds 0.96 electrons, and the two across it 0.99 each on average. These counts move charge from anions to cations, so they compare only between sites with like neighbours, and to about 0.03 electron. In our tests an imbalance of under 0.2 electron followed the gradient poorly.", "At Y1, Y2, Y3 and Mg, a coarser mesh of k-points may change the gradient by up to a quarter, or by 0.04 × 10²¹ V/m² where it is small.", "Where the asymmetry is near 1, Vzz's sign and axis say little.", "The remaining notes are on the crystal's structure and ground state.", "The magnetic order is undecided, since the lowest states are too close to rank with confidence."]}, "run_times": {"this_property": ["r²SCAN single point with electric field gradients, 2 runs (10 atoms, spin-polarised): 60 s (672 k-points) and 2.4 min (1,440 k-points) on 16 vCPUs (AMD EPYC).", "r²SCAN single point (10 atoms, 336 k-points, spin-polarised): 23 s on 16 vCPUs (AMD EPYC).", "Together these used 60 vCPU-minutes."]}}